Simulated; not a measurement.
{"formula": "C11H9Cl2N3O", "space_group": "P-1", "property": "effective masses", "method": {"name": "r²SCAN+rVV10 without spin–orbit coupling or phonons, as the bare bands' conductivity masses, averaged over each edge's carriers at 300 K", "program": "The DFT code and BoltzTraP2 26.3.1"}, "notes": ["A carrier's mass is the harmonic mean over directions.", "The distance to the next band is the least at one k-point, among the states within 0.1 eV of the edge.", "Values are capped at 50 mₑ. A heavier mass is only rough, and the interpolation's noise can make it far too light.", "Coordinates of k are in the reciprocal axes of the conventional cell.", "The remaining notes are on the crystal's structure and ground state.", "In a crystal of molecules, the gap in r²SCAN+rVV10 was typically 35 to 45% narrower than by G₀W₀ in our tests."], "caution": "Some of these results are doubtful; see the notes after them.", "values": {"electron_mass_mₑ": 6.8, "electron_masses_by_direction_mₑ": {"at 7° from b": 2.6, "at 8° from a": 17, "normal to the ab plane": "over 50"}, "electron_density_of_states_mass_mₑ": 7.6, "effective_density_of_conduction_states_at_300_K_per_cm3": 5.3e+20, "conduction_bottom_at": "Γ", "distance_to_the_next_conduction_band_eV": 0.47, "hole_mass_mₑ": 8.1, "hole_masses_by_direction_mₑ": {"at 15° from the normal to the ab plane": 4.2, "at 21° from the normal to the ac plane": 9.4, "at 4° from a": 37}, "hole_density_of_states_mass_mₑ": 12, "effective_density_of_valence_states_at_300_K_per_cm3": 1.1e+21, "valence_top_at": "near k = (0.27, 0.28, −0.08)", "distance_to_the_next_valence_band_eV": 0.0}, "structure": {"cell": {"a": 6.66, "b": 6.9, "c": 12.22, "alpha": 80.84, "beta": 78.62, "gamma": 74.15}, "sites": [["C", "2i", -0.0032, 0.3738, 0.1207], ["C", "2i", 0.1878, 0.1355, 0.0317], ["C", "2i", 0.2333, 0.798, 0.5092], ["C", "2i", 0.2774, 0.5505, 0.1268], ["C", "2i", 0.3081, 0.4158, 0.3294], ["C", "2i", 0.3284, 0.2712, 0.5271], ["C", "2i", 0.3397, 0.8518, 0.4039], ["C", "2i", 0.3448, 0.7139, 0.5968], ["C", "2i", 0.424, 0.4657, 0.213], ["C", "2i", 0.4353, 0.3216, 0.4203], ["C", "2i", 0.4396, 0.1833, 0.6142], ["H", "2i", 0.1303, 0.5176, 0.8357], ["H", "2i", 0.0637, 0.82, 0.5225], ["H", "2i", 0.1413, 0.6668, 0.1595], ["H", "2i", 0.1573, 0.3062, 0.5423], ["H", "2i", 0.2385, -0.0008, 0.9901], ["H", "2i", 0.2567, 0.676, 0.6781], ["H", "2i", 0.3609, 0.6179, 0.0508], ["H", "2i", 0.4553, 0.6687, 0.814], ["H", "2i", 0.509, 0.5791, 0.2173], ["O", "2i", 0.1152, 0.4537, 0.3487], ["N", "2i", 0.0152, 0.7895, 0.9194], ["N", "2i", 0.1949, 0.395, 0.0973], ["N", "2i", 0.3211, 0.2427, 0.0395], ["Cl", "2i", 0.1977, 0.9589, 0.2966], ["Cl", "2i", 0.3054, 0.1192, 0.7451]], "relaxed_in": "r²SCAN+rVV10", "starting_structure": "a measured one from the Crystallography Open Database"}, "ground_state": {"method": "r²SCAN+rVV10", "program": "dft", "energy_above_hull_meV_per_atom": 337, "magnetic_order": "none"}, "notes_on_the_results": {"notes": ["Electrons, whose edge lies at Γ: 2.65 mₑ at 7° from b, 16.9 at 8° from a and 430 normal to the ab plane, with a harmonic mean of 6.84. Their density-of-states mass, with all bands and valleys, is 7.61 mₑ. At the edge's own wavevector, the next band lies 0.75 eV higher. Among the states within 0.1 eV of the edge, that vertical distance falls to about 0.47 eV.", "HSE06 puts the conduction bottom at zone-boundary point k = (0, 0, 0.5), so the electrons' masses may differ from these.", "HSE06 puts the valence top at zone-boundary point k = (0, 0, 0.5), so the holes' masses may differ from these.", "The remaining notes are on the crystal's structure and ground state.", "Its volume ends 8% smaller than in the measured structure from which it began. The calculation leaves out thermal and zero-point expansion."], "on_the_method": {"known_error": "We have no test on crystals of molecules or on bands as narrow as its electrons' and holes', whose masses depend strongly on the functional, and whose real carriers often hop as small polarons."}}, "run_times": {"this_property": ["r²SCAN+rVV10 single point with band energies, 6 runs (52 atoms, 24 k-points): from 10 s (bands at 58 k-points) to 80 s (bands at 320 k-points) on 16 vCPUs, summing to 4.2 min.", "BoltzTraP2, band interpolation and Boltzmann transport (52 atoms, 8 bands, 464 irreducible k-points): 6 s on 4 vCPUs (Intel Xeon).", "Together these used 68 vCPU-minutes."]}}